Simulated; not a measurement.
{"formula": "Bi2O2S", "space_group": "Pnnm", "property": "core-level binding energy in X-ray photoemission", "of": {"line": "O 1s"}, "method": {"name": "HSE06 without the valence electrons' spin–orbit coupling, with a core electron taken out of one atom in a supercell of 80 atoms, and the valence electrons relaxed (ΔSCF)", "program": "dft", "known_error": "In our tests without moments, this calculation in HSE06 missed 25 measured lines of B to Ti by 0.45 eV on average, mostly on the low side."}, "notes": ["The hole leaves the supercell charged. The DFT code adds 0.20 eV for its periodic images, with the electrons' permittivity of 8.4 to 10.1 that it gives in r²SCAN.", "Counted from the valence band's top, an energy tells as much of that top as of the atom's charge, and a spectrum that is counted from the Fermi level would lie higher.", "The energies are the calculation's own, with no measured line to set their scale. In the supercell, the DFT code's search for a lower state of the electrons was off. Satellites, vibrations and surfaces are left out.", "The remaining notes are on the crystal's structure and ground state.", "Without spin–orbit coupling, the gap in r²SCAN of a compound of Pb, Bi or Po can be far wider than the real one, as it is in PbTe and Bi₂Te₃.", "With spin–orbit coupling a gap in r²SCAN is usually too narrow, so it needn't be nearer the real one than the gap without."], "structure": {"cell": {"a": 3.92, "b": 11.964, "c": 3.849}, "sites": [["Bi", "4g", 0.1111, 0.3556, 0], ["O", "4g", 0.4232, 0.7486, 0], ["S", "2a", 0, 0, 0]], "relaxed_in": "r²SCAN", "starting_structure": "a calculated one from the Materials Project"}, "values": {"binding_energy_from_the_valence_band_top_eV": 527.68, "counted_from": "the valence band's top"}, "ground_state": {"method": "r²SCAN", "program": "dft", "energy_above_hull_meV_per_atom": 0, "magnetic_order": "none"}, "notes_on_the_results": {"notes": ["The same calculation in plain r²SCAN gives 528.69 eV. Part of that difference is the core's own, and alike in all of the element's crystals."]}, "run_times": {"this_property": ["HSE06 single point (10 atoms, 64 k-points): 21 s on 16 vCPUs (AMD EPYC).", "r²SCAN DFPT permittivity and Born charges with their ground state (10 atoms, 96 k-points, 96-point k-mesh for the density and further k-points of its own for the field's response): 24 s on 16 vCPUs (AMD EPYC).", "pydefect, image-charge correction: 2 s on 4 vCPUs (AMD EPYC).", "HSE06 ΔSCF core-level binding energy from a ground state and a spin-polarised core-hole run (80 atoms, 8 k-points): 46 min on 32 vCPUs (AMD EPYC).", "r²SCAN single point (10 atoms, 64 k-points): 7 s on 4 vCPUs (AMD EPYC).", "r²SCAN ΔSCF core-level binding energy from a ground state and a spin-polarised core-hole run (80 atoms, 8 k-points): 1.8 min on 16 vCPUs (AMD EPYC).", "Together these used 25 vCPU-hours."]}}